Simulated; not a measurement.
{"formula": "MgCr3(SO4)6", "space_group": "R3", "property": "surface energy and work function", "of": {"face": "(0 0 0 1)", "terminations": ["Cr, with 3 O at 0.48 Å, 3 O at 1.13 Å, 3 S at 1.51 Å, 3 O at 1.62 Å and MgO3 at 2.80 Å beneath it as cut", "Cr, with 3 O at 0.46 Å, 3 O at 1.09 Å, 3 S at 1.52 Å, 3 O at 1.66 Å and 3 O at 2.77 Å beneath it as cut"]}, "method": {"name": "r²SCAN on a slab", "program": "dft", "known_error": "In our r²SCAN tests on four faces of Fe and Ni, work functions were 0.25 to 1.0 eV too low, and Fe's mean surface energy matched measurement; other magnets' are untested."}, "notes": ["The slab was started in the crystal's magnetic order, and no other was tried at the face.", "The surface stress is rough: in our test on one face of a metal, it went from 0.8 to 1.9 N/m with the mesh and the thickness.", "The moments are sizes, for each element's outermost atoms, however deep those lie. Each is within a sphere whose radius is about 0.4 of its atom's shortest bond, so a change in that bond at the face changes the value by that alone.", "The cut breaks 10.5 Cr–O (1.90 to 1.95 Å) bonds per nm², for the two new faces together.", "The slab's two sides differ, so its energy and stress are their means, and any pair of numbers is in the order of the terminations.", "The slab's atoms weren't shaken in DFT, so any distortion that orders the orbitals at the face may have been missed. In our tests with a U on six faces whose ions have a choice of orbitals, shaking lowered two surface energies, by 12 and 23%.", "The slab is bare and stoichiometric. A learned potential (PET-OMat) chose its cut and starting positions, from which r²SCAN relaxed it, with its middle held. A reconstruction may have been missed, and no other thickness was tried.", "The remaining notes are on the crystal's structure and ground state.", "r²SCAN can choose the wrong magnetic order, or give one to a crystal that really has none."], "caution": "Some of these results are doubtful; see the notes after them.", "values": {"mean_surface_energy_J_per_m2": 1.16, "work_function_eV": [7.57, 7.66], "mean_tensile_surface_stress_averaged_over_directions_N_per_m": -0.6, "outer_atoms_move_out_from_slab_middle_A": [{"Cr": -0.82}, {"Cr": -0.65}], "moment_within_spheres_of_topmost_atoms_μB": [{"Cr": 2.06}, {"Cr": 2.23}], "their_moment_within_spheres_in_the_crystal_μB": [{"Cr": 2.35}, {"Cr": 1.96}]}, "structure": {"cell": {"a": 8.125, "c": 22.214}, "sites": [["Mg", "3a", 0, 0, 0.0002], ["Cr", "3a", 0, 0, 0.2055], ["Cr", "3a", 0, 0, 0.5108], ["Cr", "3a", 0, 0, 0.7139], ["S", "9b", 0.0428, 0.6687, 0.7758], ["S", "9b", 0.0463, 0.3744, 0.2734], ["O", "9b", 0.0193, 0.805, 0.0529], ["O", "9b", 0.0392, 0.2162, 0.9452], ["O", "9b", 0.0812, 0.2184, 0.5602], ["O", "9b", 0.0979, 0.2307, 0.2562], ["O", "9b", 0.1425, 0.459, 0.331], ["O", "9b", 0.1664, 0.7054, 0.4362], ["O", "9b", 0.1912, 0.753, 0.8234], ["O", "9b", 0.1901, 0.7472, 0.1285]], "relaxed_in": "r²SCAN", "starting_structure": "a calculated one from the Materials Project", "slab": {"atoms": 68, "thickness_A": 14.8, "surface_cell": {"a": 8.12, "b": 8.12, "gamma": 120.0}}}, "ground_state": {"method": "r²SCAN", "program": "dft", "energy_above_hull_meV_per_atom": 7, "magnetic_order": "ferromagnetic", "kind_of_order_is_decided_in_this_method": false}, "notes_on_the_results": {"notes": ["Those differ slightly, which adds to the error of any difference between the runs, and can by itself fail a check.", "In r²SCAN+U (U = 1 eV on Cr) the crystal has a gap of 0.19 eV. Here it's relaxed and cut without the U, which our slabs keep only for closed shells, or for magnets with a clear gap. The slab's d or f electrons may still have settled in other orbitals than the crystal's, which isn't checked directly.", "Another cut of this face gives 1.27 J/m², as the mean of its two sides.", "The remaining notes are on the crystal's structure and ground state.", "The magnetic order is undecided, since the lowest states are too close to rank with confidence.", "The Cr ions lie on a symmetry axis and, by a rough count from the net moment, may have their d level partly filled. Uniform strains that split it led to no clearly lower state, but no run started from a Jahn–Teller distortion that alternates from ion to ion. So r²SCAN could have missed a gap that needs such a distortion, or an order of the orbitals or charges.", "Without a U, the gap in r²SCAN of a compound with moments on an open d shell can be several times too narrow."]}, "run_times": {"this_property": ["The learned potential PET-OMat, first guess at the structure, which DFT may not use (34 atoms): 9 s on 4 vCPUs (AMD EPYC).", "The learned potential PET-OMat, screening and relaxations of candidate slabs, 4 runs: from 2.2 min (at most 96 atoms, 1 face) to 7.7 min (at most 200 atoms, 10 faces) on 16 vCPUs (AMD EPYC), summing to 15 min.", "r²SCAN relaxation in a fixed cell, 4 runs (68 atoms, 25 k-points, spin-polarised, cell with vacuum): from 3.2 min to 11 min (both of those: 9 steps) on 16 vCPUs (Intel Xeon), summing to 32 min.", "r²SCAN single point, 7 runs (spin-polarised): from 2.1 min (68 atoms, 49 k-points, cell with vacuum) to 10 min (34 atoms, 490 k-points) on 16 vCPUs, summing to 37 min.", "r²SCAN single point with band energies (68 atoms, 49 k-points, bands at 20 k-points, spin-polarised, cell with vacuum): 7.7 min on 16 vCPUs (Intel Xeon).", "r²SCAN relaxation in a fixed cell (68 atoms, 25 k-points, spin-polarised, cell with vacuum, 18 steps): 45 min on 16 vCPUs (Intel Xeon).", "r²SCAN single point (68 atoms, 49 k-points, spin-polarised, cell with vacuum): 3.2 min on 16 vCPUs (AMD EPYC).", "Together these used 37 vCPU-hours.", "These runs were for 5 cuts of its faces together."]}}